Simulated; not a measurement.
{"formula": "SrTaO2N", "space_group": "I4/mcm", "property": "surface energy and band edges", "of": {"face": "(1 1 0)", "terminations": ["Sr2O2, with O at 1.61 Å beneath it as cut", "O, with Ta2N2 at 0.38 Å beneath it as cut"]}, "method": {"name": "r²SCAN on a slab, with HSE06 for the band edges that are marked so", "program": "dft", "known_error": "In our tests on ten faces, ionisation energies were on average 0.4 eV off in HSE06 and 0.8 in r²SCAN, and up to 1.1 and 1.7 too low (MgO), and seven faces' affinities 0.3 and 0.4 eV off on average, and up to 0.9 and 1.2; the surface energy is untested."}, "notes": ["The band edges are the crystal's own, and leave out the face's states in the gap, which either side may hold.", "The slab's two sides differ, so its energy and stress are their means, and any pair of numbers is in the order of the terminations.", "The slab is bare and stoichiometric. A learned potential (PET-OMat) chose its cut and starting positions, from which r²SCAN relaxed it, with its middle held. A reconstruction may have been missed.", "The values leave out spin–orbit coupling.", "The remaining notes are on the crystal's structure and ground state.", "A real form can lie above another if it is made at high pressure or temperature. DFT can also misrank two forms, as r²SCAN puts rutile above anatase, and hcp Co above bcc.", "The gap in r²SCAN is typically 20 to 30% too narrow, by our tests."], "caution": "Some of these results are doubtful; see the notes after them.", "structure": {"cell": {"a": 5.621, "c": 8.191}, "sites": [["Sr", "4b", 0, 0.5, 0.25], ["Ta", "4c", 0, 0, 0], ["O", "8h", 0.2026, 0.7026, 0], ["N", "4a", 0, 0, 0.25]], "relaxed_in": "r²SCAN", "starting_structure": "a calculated one from the Materials Project", "slab": {"atoms": 50, "thickness_A": 19.9, "surface_cell": {"a": 5.71, "b": 5.71, "gamma": 91.7}}}, "values": {"mean_surface_energy_J_per_m2": 1.46, "ionisation_energy_eV": [2.1, 5.48], "electron_affinity_eV": [0.9, 4.28], "ionisation_energy_hse06_eV": [2.7, 6.04], "electron_affinity_hse06_eV": [0.66, 4.0], "filled_surface_states_above_valence_top_eV": 0.73, "empty_surface_states_below_conduction_bottom_eV": 0.27, "mean_tensile_surface_stress_averaged_over_directions_N_per_m": 1.8, "outer_atoms_move_out_from_slab_middle_A": [{"O": -0.01, "Sr": -0.22}, {"O": -0.25}]}, "ground_state": {"method": "r²SCAN", "program": "dft", "energy_above_hull_meV_per_atom": 48, "magnetic_order": "none"}, "notes_on_the_results": {"notes": ["The slab has a gap of at most 0.2 eV, because its faces have states of their own or charge passes between them. Moments or a larger reconstruction could widen the gap and lower the energy.", "The lowest of the face's empty states lies only 1.18 eV under the lower of the two vacuum levels. If it's on that side, it may reach well outside the face.", "The cut breaks 12.3 Sr–N (2.81 Å), 12.3 Sr–O (2.61 to 3.13 Å) and 6.1 Ta–O (2.02 Å) bonds per nm², for the two new faces together.", "The remaining notes are on the crystal's structure and ground state.", "The crystal lies 48 meV per atom above another structure of this formula, one from the Materials Project in space group Pmc2_1."]}, "run_times": {"this_property": ["The learned potential PET-OMat, first guess at the structure, which DFT may not use (10 atoms): 12 s on 4 vCPUs (AMD EPYC).", "The learned potential PET-OMat, screening and relaxations of candidate slabs, 5 runs (at most 128 atoms): from 45 s (1 face) to 11 min (12 faces) on 16 vCPUs, summing to 15 min.", "r²SCAN single point, 10 runs: from 9 s (10 atoms, 108 k-points) to 69 s (50 atoms, 16 k-points, cell with vacuum) on 4 vCPUs (AMD EPYC), summing to 4.7 min.", "r²SCAN single point, 8 runs: from 21 s (50 atoms, 16 k-points, cell with vacuum) to 79 s (100 atoms, 12 k-points, cell with vacuum) on 16 vCPUs (AMD EPYC), summing to 5.6 min.", "r²SCAN relaxation in a fixed cell, 6 runs (cell with vacuum): from 16 s (30 atoms, 9 k-points, 8 steps) to 1.8 min (100 atoms, 6 k-points, 8 steps) on 16 vCPUs (AMD EPYC), summing to 4.5 min.", "r²SCAN single point with band energies, 3 runs (cell with vacuum): from 45 s (60 atoms, 12 k-points, bands at 22 k-points) to 4.2 min (100 atoms, 12 k-points, bands at 18 k-points) on 16 vCPUs (AMD EPYC), summing to 5.7 min.", "r²SCAN single point with band energies, 2 runs (10 atoms, bands at 1 k-point): 6 s (75 k-points) and 7 s (5×5×5 k-mesh) on 4 vCPUs (AMD EPYC).", "HSE06 single point with band energies (10 atoms, 5×5×5 k-mesh, bands at 4 k-points): 26 s on 16 vCPUs (AMD EPYC).", "HSE06 single point, 3 runs (cell with vacuum): from 3.1 min (30 atoms, 9 k-points) to 2.1 h (60 atoms, 6 k-points) on 16 vCPUs, summing to 2.3 h.", "Together these used 45 vCPU-hours.", "These runs were for 4 cuts of its faces together."]}}